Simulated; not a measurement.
{"formula": "KCaSbS4", "space_group": "P2_1/m", "property": "Mössbauer parameters", "of": {"nucleus": "121Sb"}, "method": {"name": "r²SCAN+rVV10", "program": "dft", "known_error": "In our tests its isomer shifts missed 16 measured ones by 0.5 mm/s on average, and its quadrupole couplings missed 83 measured ones of various elements, three of them Sb's, by 10% in the median."}, "notes": ["The parameters are for atoms at rest. Velocities are for the γ ray of 37.13 keV. The coupling is eQVzz, for the ground level's tabulated quadrupole moment Q of −543 mb (Stone, IAEA, INDC(NDS)-0833, 2021).", "The isomer shift is against InSb, from the density at the nucleus by a straight line that is fitted to the measured shifts of 16 sites. In our tests that line put InSb itself at +0.47 mm/s, and not at zero. How well it ranks similar crystals hasn't been tested.", "Spin–orbit coupling is left out, which can move the gradients at and beside Sb. In our tests it moved some heavy elements' by next to nothing, and Bi's in Bi₂Se₃ by over half.", "The remaining notes are on the crystal's structure and ground state.", "The gap in r²SCAN+rVV10 is typically 20 to 30% too narrow, by our tests."], "structure": {"cell": {"a": 6.809, "b": 6.88, "c": 8.524, "beta": 107.07}, "sites": [["K", "2e", 0.2513, 0.25, 0.442], ["Ca", "2e", 0.273, 0.25, 0.9439], ["Sb", "2e", 0.7298, 0.25, 0.8215], ["S", "2e", 0.9421, 0.25, 0.09], ["S", "2e", 0.9312, 0.25, 0.6452], ["S", "4f", 0.5019, 0.4901, 0.2217]], "relaxed_in": "r²SCAN+rVV10", "starting_structure": "a guess, made by putting other elements into a known structure and scaling its cell"}, "values": {"sites": {"Sb": {"isomer_shift_mm_per_s": 3.02, "quadrupole_coupling_mm_per_s": 1.13, "Vzz_1e21_V_per_m2": -2.58, "asymmetry": 0.69, "Vzz_axis": "at 28° to its shortest bond (to S)"}}}, "ground_state": {"method": "r²SCAN+rVV10", "program": "dft", "energy_above_hull_meV_per_atom": 55, "magnetic_order": "none"}, "notes_on_the_results": {"notes": ["By Löwdin's projections, Sb's valence shell holds 1.30 s and 2.52 p electrons, of which the p orbital along the axis of Vzz holds 0.84 electrons, and the two across it 0.84 each on average. These counts move charge from anions to cations, so they compare only between sites with like neighbours, and to about 0.03 electron. In our tests an imbalance of under 0.2 electron followed the gradient poorly. In a few test crystals an s electron was worth about −19 mm/s of shift, and a p electron +1."]}, "run_times": {"this_property": ["r²SCAN+rVV10 single point with electric field gradients (14 atoms, 96 k-points): 17 s on 16 vCPUs (Intel Xeon).", "r²SCAN+rVV10 single point (14 atoms, 96 k-points): 22 s on 16 vCPUs (Intel Xeon).", "Together these used 10 vCPU-minutes."]}}